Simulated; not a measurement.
{"formula": "CaAu6Si2", "space_group": "P4/mmm", "property": "band gap", "method": {"name": "HSE06, without phonons or spin–orbit coupling", "program": "dft", "known_error": "In our tests HSE06 closed several narrow gaps, of up to 0.3 eV, and an optical one of 0.75 eV. A zero can also be false where the real crystal has a lower symmetry."}, "structure": {"cell": {"a": 4.417, "c": 8.469}, "sites": [["Ca", "1a", 0, 0, 0], ["Au", "1b", 0, 0, 0.5], ["Au", "1d", 0.5, 0.5, 0.5], ["Au", "4i", 0, 0.5, 0.272], ["Si", "2h", 0.5, 0.5, 0.1397]], "relaxed_in": "r²SCAN", "starting_structure": "a calculated one from the Alexandria database"}, "values": {"band_gap_eV": 0.0, "band_gap_with_spin_orbit_eV": null}, "ground_state": {"method": "r²SCAN", "program": "dft", "energy_above_hull_meV_per_atom": 2, "band_gap_eV": 0.0, "band_gap_with_spin_orbit_eV": 0.0, "magnetic_order": "none"}, "notes_on_the_results": {"notes": ["HSE06 with spin–orbit coupling wasn't run, since so plain a metal would have no gap with it either."]}, "run_times": {"this_property": ["HSE06 single point with band energies (9 atoms, 108 k-points, bands at 7 k-points): 21 s on 16 vCPUs (AMD EPYC)."]}}